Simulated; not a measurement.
{"formula": "Ni5IrZn4", "space_group": "P4/mmm", "property": "orbital make-up of the electronic states", "method": {"name": "r²SCAN, with Löwdin's projections of the states", "program": "our DFT code", "known_error": "In our tests on 61 crystals, our DFT code and VASP agreed within 0.05 eV on a centre and 1 point on a share nine times in ten, but another choice of orbitals often changes a share by 10 to 60% of itself, and typically moves a centre by 0.1 eV, or by 0.3 for an early metal's d and 0.7 for a metal's p."}, "notes": ["Our DFT code projects the states on free atoms' orbitals, made orthogonal by Löwdin's method, and our own script averages over energy, so counts and shares are approximate.", "A shell's centre is the mean energy of the middle 80% of its filled states, over all its element's atoms, and its marks are the means around their 10% and 90% points. Its count includes its share of the bonds, so a formally empty shell has one too.", "In our tests against measurement (in arXiv:1505.05245 and arXiv:2007.11150), r²SCAN put the d states of Zn and Cd 1.6 to 3.2 eV too high.", "Energies are from the Fermi level, and states are counted down to −12 eV, or −17 for Zn 3d. A shell may have gaps between its marks, so its centre is a mean and needn't be a level. Weight in a distant band can pull a mark far out, and the centre too.", "Densities of states are of both spins, and are converged to about 5%, except beside narrow peaks and in dips. Those at the Fermi level are averaged over about 0.1 eV, so beside a steep edge they take in its tail.", "The rest of the states lies in shells that aren't named, such as most elements' outer s, or in no orbital, as between the atoms. Most metals' empty p shells aren't projected on, so their neighbours' counts and shares take in part of that weight.", "These states are calculated without spin–orbit coupling, which would split Ir 5d.", "The remaining notes are on the crystal's structure and ground state.", "The magnetic orders were compared without spin–orbit coupling, which is strong on Ir, and can change which is lowest."], "caution": "The crystal's structure or ground state is in some doubt; see the notes after the results.", "structure": {"cell": {"a": 2.664, "c": 16.615}, "sites": [["Ni", "1a", 0, 0, 0], ["Ni", "2g", 0, 0, 0.1953], ["Ni", "2g", 0, 0, 0.3943], ["Ir", "1d", 0.5, 0.5, 0.5], ["Zn", "2h", 0.5, 0.5, 0.0976], ["Zn", "2h", 0.5, 0.5, 0.293]], "relaxed_in": "r²SCAN", "starting_structure": "a calculated one from the Alexandria database"}, "values": {"filled_shells": {"Ni 3d": {"electrons_per_atom": 9.0, "centre_eV": -1.88, "lower_mark_eV": -3.7, "upper_mark_eV": -0.8}, "Ir 5d": {"electrons_per_atom": 8.0, "centre_eV": -3.63, "lower_mark_eV": -6.1, "upper_mark_eV": -0.6}, "Zn 3d": {"electrons_per_atom": 10.0, "centre_eV": -7.47, "lower_mark_eV": -8.0, "upper_mark_eV": -6.8}}, "states_at_the_fermi_level_per_eV_per_atom": 0.54, "mean_states_per_eV_per_atom_in_ranges_from_the_fermi_level": {"−1.5 to 0 eV": 1.38, "−0.3 to 0 eV": 0.52, "0 to 0.3 eV": 0.53, "0 to 1.5 eV": 0.43}, "shares_at_the_fermi_level_percent": {"Ni 3d": 55, "Ir 5d": 23, "Zn 3d": 1, "the rest": 21}, "states_at_the_fermi_level_per_eV_per_atom_of_its_element": {"Ni 3d": 0.59, "Ir 5d": 1.23, "Zn 3d": 0.01}}, "ground_state": {"method": "r²SCAN", "program": "our DFT code", "energy_above_hull_meV_per_atom": 24, "magnetic_order": "ferromagnetic", "kind_of_order_is_decided_in_this_method": false}, "notes_on_the_results": {"notes": ["Within 1.5 eV of the Fermi level the density of states, per eV and atom and averaged over about 0.1 eV, is highest (2.99) at −1.10 eV. It stays above half of that from −2.58 to −0.88 eV, which reaches beyond those 1.5 eV. Within 1.5 eV of the Fermi level it is lowest (0.26) at the upper end of that range.", "The remaining notes are on the crystal's structure and ground state.", "The magnetic order is undecided, since the lowest states are too close to rank with confidence. DFT often gives a metal weak moments that the real one lacks, so this one's may not be real."]}, "run_times": {"this_property": ["Our DFT code, r²SCAN single point with density of states (10 atoms, 507 k-points, 2,500-point k-mesh for the density of states, spin-polarised): 50 s on 16 vCPUs (AMD EPYC)."]}}